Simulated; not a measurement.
{"formula": "Ag4V2O7", "space_group": "Pbca", "property": "a calculation that gave no result", "of": "relaxed structure and ground state", "method": {"name": "vdW-DF3-opt2", "program": "VASP 6.6.1", "in_general": "The crystal is relaxed with density functional theory in VASP, a plane-wave PAW code, using vdW-DF3-opt2, a nonlocal van der Waals functional, with spin. DFT starts from a learned potential's guess (PET-MAD or PET-OMat) where that lies near the starting structure, and from the starting structure too where the guess goes far. A few collinear magnetic orders are tried wherever a moment survives, and the relaxation keeps the starting symmetry unless such an order lowers it. All this is at 0 K, for perfectly ordered crystals, without zero-point energy, spin–orbit coupling or a Hubbard U. VASP gives the energies, forces and stresses, and our own optimiser moves the atoms and the cell, with the stress corrected for the finite cutoff."}, "notes": ["Its times may leave out other runs that it had begun."], "structure": {"relaxed_in": null, "starting_structure": "a measured one from the Crystallography Open Database", "before_relaxation": {"space_group": "Pbca", "cell": {"a": 10.89, "b": 13.925, "c": 18.82}, "sites": [["Ag", "8c", 0.0009, 0.1409, 0.0898], ["Ag", "8c", 0.0018, 0.6235, 0.9165], ["Ag", "8c", 0.0091, 0.1146, 0.4176], ["Ag", "8c", 0.009, 0.1303, 0.9141], ["Ag", "8c", 0.2228, 0.1011, 0.6733], ["Ag", "8c", 0.2485, 0.1221, 0.3294], ["Ag", "8c", 0.2493, 0.1295, 0.8355], ["Ag", "8c", 0.2488, 0.1576, 0.161], ["V", "8c", 0.0142, 0.7493, 0.743], ["V", "8c", 0.0174, 0.0166, 0.2421], ["V", "8c", 0.2451, 0.0032, 0.9981], ["V", "8c", 0.2446, 0.7291, 0.5012], ["O", "8c", 0.01, 0.0818, 0.7089], ["O", "8c", 0.032, 0.622, 0.2105], ["O", "8c", 0.065, 0.5067, 0.3347], ["O", "8c", 0.085, 0.74, 0.324], ["O", "8c", 0.095, 0.6945, 0.6786], ["O", "8c", 0.127, 0.6926, 0.0009], ["O", "8c", 0.132, 0.0846, 0.0049], ["O", "8c", 0.144, 0.2381, 0.7584], ["O", "8c", 0.159, 0.5031, 0.0694], ["O", "8c", 0.168, 0.232, 0.4251], ["O", "8c", 0.168, 0.6114, 0.5003], ["O", "8c", 0.172, 0.0289, 0.2271], ["O", "8c", 0.172, 0.2333, 0.5783], ["O", "8c", 0.179, 0.5078, 0.9175]]}}, "notes_on_the_results": {"notes": ["It was stopped before it finished."]}, "run_times": {"this_calculation": ["The learned potential PET-OMat, first guess at the structure, which DFT may not use (208 atoms): 1.9 min on 4 vCPUs (AMD EPYC).", "VASP, vdW-DF3-opt2 single point, 2 runs (208 atoms, 2 k-points, spin-polarised, light settings): 2.8 to 2.9 h each on 32 vCPUs (AMD EPYC).", "The learned potential PET-OMat, finite-difference Hessian to precondition DFT's relaxation, 2 runs (208 atoms): 76 s to 2.1 min each on 4 vCPUs (AMD EPYC).", "VASP, vdW-DF3-opt2 relaxation, unfinished, 2 runs (208 atoms, 2 k-points): 5.0 to 10 h each on 32 vCPUs (AMD EPYC).", "Together these used 662 vCPU-hours."]}}